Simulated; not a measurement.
{"formula": "Cu3VSe4", "space_group": "P-43m", "property": "Seebeck coefficient against doping and temperature", "of": {"carriers": "electrons"}, "method": {"name": "Boltzmann equation at a constant relaxation time, on HSE06's bands with spin–orbit coupling", "program": "The DFT code and BoltzTraP2 26.3.1", "known_error": "In our tests on 16 doped crystals with gaps under 1 eV in r²SCAN, it missed 66 measured coefficients by 20 μV/K in the median, and nine in ten by under 70. Our tests had bands that were fitted to HSE06's levels at fewer k-points."}, "notes": ["Each mass is that of one parabolic band with as many electrons and the same conductivity or Seebeck coefficient.", "While one sign of carrier conducts, the coefficient depends on how the relaxation time changes with energy, and not on its length. The second set of values has scattering in proportion to the density of states, which in doped crystals missed measurements by more, nearly always falling short, and sometimes had the wrong sign.", "Doping only moves the Fermi level in the static crystal's bands, which is crude at 10²¹ per cm³. Phonon drag and polarons are left out, and whether the crystal can be so doped or so heated isn't calculated.", "The remaining notes are on the crystal's structure and ground state.", "r²SCAN puts Cu's and Ag's filled d levels too high, so such a compound's gap is typically 0.6 to 1.1 eV too narrow, and can close."], "caution": "Some of these results are doubtful; see the notes after them.", "values": {"net_doping_per_cm3": [1e+18, 1e+19, 1e+20, 1e+21], "seebeck_coefficient_microvolt_per_K": {"300 K": [-681, -483, -288, -123], "600 K": [-781, -583, -386, -198], "900 K": [-834, -638, -440, -246]}, "seebeck_coefficient_with_scattering_by_density_of_states_microvolt_per_K": {"300 K": [-620, -422, -226, -57], "600 K": [-711, -513, -316, -131], "900 K": [-765, -575, -378, -188]}, "conductivity_over_relaxation_time_1e18_per_ohm_m_s": {"300 K": [0.013, 0.13, 1.3, 11], "600 K": [0.0094, 0.094, 0.93, 8.4], "900 K": [0.0072, 0.072, 0.71, 6.7]}, "undoped_seebeck_coefficient_microvolt_per_K": {"900 K": 679}, "undoped_seebeck_coefficient_with_scattering_by_density_of_states_microvolt_per_K": {"900 K": 926}, "undoped_conductivity_over_relaxation_time_1e18_per_ohm_m_s": {"900 K": 0.0005}, "undoped_carriers_of_each_sign_per_cm3": {"900 K": 1.2e+16}, "fermi_level_above_the_conduction_band_bottom_eV": {"300 K": [-0.14, -0.08, -0.02, 0.07], "600 K": [-0.35, -0.23, -0.11, 0.02], "900 K": [-0.58, -0.41, -0.22, -0.04]}, "conductivity_mass_in_electron_masses": {"300 K": [2.2, 2.2, 2.2, 2.6], "600 K": [3.0, 3.0, 3.0, 3.4], "900 K": [3.9, 3.9, 4.0, 4.2]}, "seebeck_mass_in_electron_masses": {"300 K": [4.3, 4.3, 4.3, 4.7], "600 K": [4.6, 4.6, 4.6, 4.7], "900 K": [4.7, 4.7, 4.7, 4.7]}, "highest_power_factor_over_relaxation_time_1e10_W_per_m_K2_s": {"300 K": 17, "600 K": 33, "900 K": 41}, "doping_at_that_power_factor_per_cm3": {"300 K": 8e+20, "600 K": 1e+21, "900 K": 1e+21}, "seebeck_coefficient_at_that_power_factor_microvolt_per_K": {"300 K": -134, "600 K": -198, "900 K": -246}, "gap_of_these_bands_eV": 1.69}, "structure": {"cell": {"a": 5.582}, "sites": [["Cu", "3c", 0, 0.5, 0.5], ["V", "1b", 0.5, 0.5, 0.5], ["Se", "4e", 0.2573, 0.2573, 0.2573]], "relaxed_in": "r²SCAN", "starting_structure": "a calculated one from the Materials Project"}, "ground_state": {"method": "r²SCAN", "program": "dft", "energy_above_hull_meV_per_atom": 0, "magnetic_order": "none"}, "notes_on_the_results": {"notes": ["HSE06's levels were calculated at every k-point. A rough fit to them, from r²SCAN's bands, served only to choose the first of those k-points.", "The bands have a gap of 1.69 eV, against a gap of 0.97 eV in r²SCAN with spin–orbit coupling.", "Within 0.3 eV of their bottom, the conduction bands have minima at X (3 valleys), at M (3 valleys, 0.10 eV higher), at Γ (one valley, 0.14 eV higher), at a point near k = (0.5, 0.32, 0) (12 valleys, with one spin, 0.22 eV higher) and further off at other points. Here k is in the reciprocal axes of the conventional cell. Valleys with a barrier of under 15 meV between them count as one. Where the coupling parts the spins, a valley that is named for a point may lie beside it. Where two bands cross, the interpolation can make the crossing look like a valley.", "The sums count the calculated bands' states within 1.2 eV of the band edges, with BoltzTraP2's limit on the Fermi function's argument (fd._FD_XMAX) set to 60. For the second set, our script finds the mean squared velocity at each energy in bins of 0.005 meV, on up to eight randomly shifted k-meshes.", "BoltzTraP2 interpolated the bands from 84 k-points that symmetry leaves distinct, and misses further points near the edges by about 1 meV. As a check, the sums were repeated with those further points in the interpolation, with other random shifts. That changes the given tables of Seebeck coefficients and conductivities by 2% or less, with a coefficient's size taken as at least 86 μV/K and at most 500.", "The undoped values hang on the gap, and the coefficient above all on the assumption that electrons and holes have the same relaxation time. At 900 K they hold only for a perfect crystal, since a real one's defects can outnumber so few carriers. At 300 and 600 K so few carriers cross the gap that they aren't given.", "The highest power factor is sought among the dopings of 10¹⁷ to 10²¹ per cm³ that give the coefficient the carriers' own sign, and leave the Fermi level within 0.5 eV of the gap. At 600 and 900 K it is still rising at one of those limits."]}, "run_times": {"this_property": ["r²SCAN+SOC single point with band energies, 2 runs (8 atoms, 108 k-points): 18 s (bands at 19 k-points) and 32 s (bands at 81 k-points) on 16 vCPUs (AMD EPYC).", "r²SCAN+SOC single point with band energies, 4 runs (8 atoms, 108 k-points): from 24 s (bands at 4 k-points) to 43 s (bands at 17 k-points) on 4 vCPUs (AMD EPYC), summing to 2.0 min.", "Gaussian-process model of a hybrid's correction to the bands, 4 runs: 1 to 2 s each on 4 vCPUs (Intel Xeon), summing to 7 s.", "HSE06+SOC single point with band energies, 5 runs (8 atoms, 3×3×3 k-mesh, light settings): from 2.6 min (bands at 12 k-points) to 32 min (bands at 62 k-points) on 16 vCPUs, summing to 60 min.", "BoltzTraP2, band interpolation and Boltzmann transport, 2 runs (8 atoms, 16 bands): 20 s (84 irreducible k-points) and 23 s (120 irreducible k-points) on 4 vCPUs (AMD EPYC).", "BoltzTraP2, band interpolation and search for valleys (8 atoms, 16 bands, 84 irreducible k-points): 2 s on 4 vCPUs (AMD EPYC).", "Together these used 16 vCPU-hours."]}}